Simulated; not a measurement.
{"formula": "MgHgSn2As4", "space_group": "I-4", "property": "point defect", "of": {"defect": "Mg on Hg's site"}, "method": {"name": "r²SCAN+rVV10 supercell at one k-point, searched from several starting structures in PBEsol, corrected for its size, and set against HSE06's band edges", "program": "VASP 6.6.1, with our DFT code for the band edges and the permittivity, and pydefect 0.10.1 for the correction"}, "notes": ["An electron that might trap itself beside it wasn't sought. Only the nearest neighbours are listed, so longer bonds may be left out.", "The remaining notes are on the crystal's structure and ground state.", "The ground state's two gaps alone don't show whether spin–orbit coupling has inverted the bands."], "caution": "Some of these results are doubtful; see the notes after them.", "values": {"host_band_gap_eV": 0.46, "stable_charges": [0], "transition_levels": [], "formation_energy_with_fermi_level_at_valence_band_top_eV": {"0": -0.13}, "formation_energy_with_fermi_level_in_mid_gap_eV": -0.13, "growth_for_these_energies": {"favours_the_defect": "most", "chemical_potentials_from_elements_at_0_K_eV": {"Mg": -1.39, "Hg": 0.0}, "in_equilibrium_with": ["the phases into which the crystal would decompose, in its place", "elemental Hg", "solid MgSnAs₂ from the Materials Project", "solid MgAs₄ from the Materials Project", "solid SnAs (structure by analogy)"]}}, "structure": {"cell": {"a": 6.095, "c": 11.921}, "sites": [["Mg", "2a", 0, 0, 0], ["Hg", "2c", 0, 0.5, 0.25], ["Sn", "2b", 0, 0, 0.5], ["Sn", "2d", 0, 0.5, 0.75], ["As", "8g", 0.2467, 0.2518, 0.8766]], "relaxed_in": "r²SCAN+rVV10", "starting_structure": "a calculated one from the Open Quantum Materials Database"}, "ground_state": {"method": "r²SCAN+rVV10", "program": "our DFT code", "energy_above_hull_meV_per_atom": 13, "magnetic_order": "none"}, "notes_on_the_results": {"notes": ["Its formation energy is below zero at every Fermi level, so either the crystal takes up this defect in bulk, or a competing phase that would limit it isn't listed.", "Charges from +2 to −2 were calculated, in a supercell of 48 atoms whose images lie 11.3 Å apart. There, at one mean-value k-point, away from Γ, VASP relaxed 15 defect structures with PBEsol, and then, with r²SCAN+rVV10, the best at each charge that the defect held. A relaxation stops, often at its first step in the second functional, once it is predicted to gain under 4 meV more in the first or 8 meV in the second, and that gain is counted. One that runs out of steps may have up to 50 meV left. The size correction (after Kumagai and Oba) uses a static permittivity of 15.8 to 17.1 by axis, from our DFT code's perturbation theory with r²SCAN. That functional gives this crystal a direct gap of only 0.19 eV, so the permittivity is a rough one, from a coarse k-mesh that avoids the points of high symmetry.", "Aligned by the mean electrostatic potential, HSE06's valence-band top lies 0.15 eV below r²SCAN+rVV10's, and its conduction-band bottom 0.15 eV above r²SCAN+rVV10's, whose gap is 0.16 eV with the supercell's settings. These values leave out spin–orbit coupling, which narrows the ground state's gap by 0.09 eV. Unless it is said below, a deep level stays put while those edges move, so its depth changes by that edge's shift.", "The defect is neutral at every Fermi level, with no level in the gap.", "At a charge of 0, it has 4 As at 2.63 Å, where Hg had 4 As at 2.65 Å.", "These energies put the crystal 13 meV per atom above its competing phases of other formulas, which is within the functional's error, so it is taken as level with them, which narrows the chemical potentials' range or fixes them.", "The remaining notes are on the crystal's structure and ground state.", "In r²SCAN+rVV10, a gap as narrow as this crystal's is often half the real one, or less."], "on_the_method": {"known_error": "This sort of defect wasn't checked systematically, but donors' levels deeper than 0.1 eV were 0.4 eV from measured ones on average, and anion vacancies' 0.6 eV; formation energies were 0.5 eV off for Schottky and Frenkel pairs, nearly all in halides, and a like calculation of neutral oxygen vacancies was 0.8 eV off."}}, "run_times": {"this_property": ["Our DFT code, r²SCAN single point, 2 runs (8 atoms): 10 s (4×4×4 k-mesh) and 21 s (200 k-points) on 4 vCPUs (Intel Xeon Platinum 8259CL).", "Our DFT code, r²SCAN single point with band energies, 3 runs (8 atoms, 5×5×5 k-mesh): from 15 s (bands at 3 k-points) to 30 s (bands at 97 k-points) on 4 vCPUs (Intel Xeon), summing to 62 s.", "Our DFT code, HSE06 single point (8 atoms, 75 k-points): 71 s on 16 vCPUs (AMD EPYC).", "Our DFT code, HSE06 single point with band energies (8 atoms, 75 k-points, bands at 3 k-points): 2.0 min on 16 vCPUs (AMD EPYC).", "Our DFT code, r²SCAN single point with band energies (8 atoms, 75 k-points, bands at 4 k-points): 12 s on 4 vCPUs (AMD EPYC).", "Our DFT code, r²SCAN DFPT permittivity and Born charges with their ground state (8 atoms, 4×4×4 k-mesh): 3.4 min on 16 vCPUs (AMD EPYC).", "Our DFT code, r²SCAN DFPT Γ-point phonons with their ground state (8 atoms, 4×4×4 k-mesh): 11 min on 16 vCPUs (AMD EPYC).", "pydefect, finite-size charge corrections, 12 runs: 2 to 4 s each on 4 vCPUs (AMD EPYC), summing to 35 s.", "Its runs, timed or not, include those on the perfect crystal, and any on an element, but not those behind its hull of competing phases."]}}